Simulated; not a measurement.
{"material": "amorphous Zr₀.₈Sc₀.₂O₁.₉ on Ge", "family": "amorphous insulators on silicon, germanium and other cubic channels", "design": {"channel": "Ge", "host": "Zr", "guest": "Sc", "share": 0.2, "nitrogen": 0}, "what": "one cell of amorphous Zr₀.₈Sc₀.₂O₁.₉", "formula": "Sc6Zr24O57", "method": "Quenched from the melt with the learned potential PET-MAD, which also gave the vibrations, and relaxed with its cell in r²SCAN (our DFT code). The gap with vibrations is from one snapshot, so its difference from the gap at rest is noisy. A gap is at Γ. It passes over one filled level for every 20 anions, and up to as many empty ones that are spread over fewer than ten atoms. The optical permittivity is from r²SCAN in VASP.", "check_against_measurements": {"summary": "This method failed its check, against internal photoemission from one group on 12 channels and photoemission from seven groups on silicon. Between channels, a change in the insulator's conduction edge over the channel's valence edge was 0.68 eV off (root mean square), where 0.5 was allowed and predicting no change gives 0.70. A change of insulator was 0.69 eV off for electrons, against 0.64, and 0.87 for holes, against 0.92. Without silica, both were about twice as far off as predicting no change. Against internal photoemission, the conduction edges of insulators other than silica lay 0.5 eV too low on silicon, on average, and 0.5 eV too high on germanium. Barriers for holes were 0.7 eV too high on average, and Al₂O₃'s and HfO₂'s on silicon 0.9 to 2.3 eV too high. Nine of the alloy channels weren't compared, SiGe among them. The channel's gap, which the barrier for electrons subtracts, is unchecked, as are the density, the permittivity and the bonds.", "properties": {}}, "caveats": ["By our own rule, a cell is partly crystallised if its cations' strongest Bragg peak is over half a perfect crystal's. Glassy ones have 0.15 to 0.4 of it, and some lie between.", "The hybrid's gaps of these glasses can miss those of real films by about 2 eV either way. Silica's is 9.9 eV against a measured 8.9 (Afanas'ev and Stesmans, 2000)."], "quench_ps": 14.1, "partly_crystallised": false, "density_g_cm3": 4.857, "optical_permittivity_zz": 4.389, "gap_ev": {"r2scan": 4.39, "hse06": 5.511, "dielectric_dependent_pbe0": 6.063, "dielectric_dependent_pbe0_with_vibrations": 5.866}, "cations": {"Sc": {"anions_around": 6.167, "median_bond_angstrom": 2.122}, "Zr": {"anions_around": 6.5, "median_bond_angstrom": 2.132}}, "largest_force_left_ev_angstrom": 0.023, "structure_from_learned_potential": {"lattice_angstrom": [[10.51, 0.0, 0.0], [0.0, 10.51, 0.0], [0.0, 0.0, 10.51]], "sites_fractional": [["O", 0.9333, 0.8903, 0.8201], ["O", 0.0552, 0.2184, 0.3132], ["O", 0.7791, 0.4487, 0.941], ["Zr", 0.0174, 0.481, 0.6001], ["O", 0.6008, 0.0618, 0.5639], ["Zr", 0.4373, 0.4355, 0.1876], ["O", 0.8638, 0.4396, 0.4571], ["O", 0.6138, 0.5872, 0.7583], ["O", 0.0504, 0.3618, 0.9867], ["Zr", 0.2726, 0.246, 0.6683], ["O", 0.4073, 0.3468, 0.3699], ["O", 0.4244, 0.6548, 0.533], ["O", 0.4689, 0.8118, 0.8916], ["Zr", 0.6756, 0.2046, 0.1676], ["O", 0.7167, 0.6384, 0.1573], ["Zr", 0.3543, 0.7297, 0.0301], ["O", 0.1151, 0.8712, 0.5669], ["O", 0.6855, 0.9991, 0.8505], ["Zr", 0.275, 0.9606, 0.5155], ["Zr", 0.905, 0.332, 0.8554], ["O", 0.7311, 0.7585, 0.932], ["O", 0.8274, 0.2125, 0.0213], ["O", 0.1732, 0.0826, 0.6536], ["O", 0.3196, 0.3913, 0.0433], ["O", 0.3142, 0.6263, 0.8424], ["Zr", 0.8129, 0.8116, 0.2102], ["O", 0.4665, 0.0412, 0.025], ["Sc", 0.7589, 0.9832, 0.4621], ["O", 0.7272, 0.1601, 0.3798], ["O", 0.5419, 0.2904, 0.0496], ["O", 0.5944, 0.3506, 0.5661], ["Zr", 0.2006, 0.4778, 0.9153], ["O", 0.1106, 0.5893, 0.4683], ["Zr", 0.4489, 0.7074, 0.7175], ["O", 0.6765, 0.8494, 0.3493], ["O", 0.9026, 0.6689, 0.3166], ["O", 0.9499, 0.1391, 0.8188], ["O", 0.841, 0.3753, 0.6819], ["Zr", 0.9894, 0.2694, 0.1366], ["O", 0.1926, 0.6132, 0.0679], ["O", 0.9211, 0.9243, 0.3353], ["Zr", 0.5371, 0.0029, 0.728], ["Zr", 0.5442, 0.2146, 0.4475], ["Zr", 0.7892, 0.7761, 0.7392], ["O", 0.1284, 0.7729, 0.3022], ["O", 0.0679, 0.3039, 0.5528], ["O", 0.6166, 0.8183, 0.6679], ["Sc", 0.9976, 0.7746, 0.4517], ["Zr", 0.9965, 0.0054, 0.6753], ["O", 0.8639, 0.8715, 0.5837], ["Zr", 0.705, 0.497, 0.5989], ["Zr", 0.9119, 0.2497, 0.4357], ["Sc", 0.089, 0.9333, 0.2016], ["O", 0.8342, 0.3001, 0.2462], ["O", 0.9496, 0.8548, 0.0844], ["Zr", 0.5238, 0.7287, 0.3684], ["O", 0.2772, 0.4274, 0.6148], ["Sc", 0.3084, 0.5127, 0.4522], ["Zr", 0.8871, 0.0162, 0.9718], ["O", 0.4125, 0.8864, 0.3908], ["Zr", 0.6611, 0.5857, 0.9686], ["Sc", 0.2476, 0.2297, 0.3284], ["Zr", 0.1018, 0.5888, 0.2445], ["Zr", 0.7869, 0.502, 0.2815], ["O", 0.4868, 0.5751, 0.0458], ["O", 0.8907, 0.1053, 0.5544], ["O", 0.5212, 0.1241, 0.2674], ["Zr", 0.3833, 0.212, 0.9767], ["O", 0.356, 0.1522, 0.5041], ["Zr", 0.3871, 0.9877, 0.2086], ["O", 0.0307, 0.0853, 0.0834], ["O", 0.622, 0.3892, 0.2485], ["O", 0.2129, 0.4359, 0.2863], ["O", 0.4939, 0.8194, 0.1547], ["Sc", 0.5999, 0.908, 0.0016], ["O", 0.4274, 0.1565, 0.7765], ["O", 0.2553, 0.8837, 0.0991], ["O", 0.05, 0.4768, 0.7863], ["O", 0.2972, 0.1723, 0.1518], ["O", 0.2461, 0.295, 0.8481], ["O", 0.6632, 0.5907, 0.4305], ["O", 0.9623, 0.4783, 0.1858], ["O", 0.8668, 0.6266, 0.6432], ["O", 0.4048, 0.6017, 0.2847], ["O", 0.7379, 0.994, 0.1151], ["O", 0.2231, 0.0255, 0.33], ["O", 0.3822, 0.891, 0.6646]]}, "structure_after_r2scan": {"lattice_angstrom": [[10.459, 0.236, 0.124], [0.236, 10.545, -0.148], [0.124, -0.148, 10.458]], "sites_fractional": [["O", 0.9417, 0.8906, 0.819], ["O", 0.0497, 0.219, 0.3107], ["O", 0.7688, 0.4457, 0.9361], ["Zr", 0.0289, 0.4803, 0.6004], ["O", 0.6036, 0.0619, 0.5621], ["Zr", 0.4271, 0.4289, 0.1899], ["O", 0.8756, 0.45, 0.4529], ["O", 0.6081, 0.5807, 0.758], ["O", 0.0483, 0.3557, 0.9816], ["Zr", 0.2615, 0.2519, 0.6618], ["O", 0.4032, 0.3512, 0.3852], ["O", 0.4229, 0.6569, 0.5338], ["O", 0.4821, 0.7852, 0.905], ["Zr", 0.6766, 0.2065, 0.1701], ["O", 0.7096, 0.6392, 0.1607], ["Zr", 0.3521, 0.7222, 0.0374], ["O", 0.1189, 0.8736, 0.5596], ["O", 0.6883, 0.9859, 0.8448], ["Zr", 0.278, 0.9634, 0.5197], ["Zr", 0.9061, 0.3333, 0.8524], ["O", 0.7408, 0.754, 0.9376], ["O", 0.8274, 0.2122, 0.0258], ["O", 0.1728, 0.0853, 0.6599], ["O", 0.3179, 0.394, 0.0346], ["O", 0.3109, 0.6291, 0.8459], ["Zr", 0.8129, 0.8079, 0.2029], ["O", 0.4559, 0.0334, 0.017], ["Sc", 0.7648, 0.9845, 0.4568], ["O", 0.7297, 0.16, 0.3767], ["O", 0.5365, 0.2787, 0.0527], ["O", 0.6143, 0.3515, 0.5583], ["Zr", 0.1967, 0.4814, 0.9096], ["O", 0.1092, 0.5939, 0.4654], ["Zr", 0.447, 0.7086, 0.7196], ["O", 0.6791, 0.8494, 0.3486], ["O", 0.9037, 0.6697, 0.3111], ["O", 0.945, 0.1392, 0.8183], ["O", 0.8574, 0.3691, 0.6675], ["Zr", 0.989, 0.2683, 0.134], ["O", 0.187, 0.6127, 0.068], ["O", 0.9193, 0.923, 0.3315], ["Zr", 0.5389, 0.0034, 0.7244], ["Zr", 0.5443, 0.2162, 0.4497], ["Zr", 0.7929, 0.7846, 0.7444], ["O", 0.1278, 0.7694, 0.2973], ["O", 0.0859, 0.2992, 0.5398], ["O", 0.6163, 0.8115, 0.6716], ["Sc", 0.9989, 0.7749, 0.4498], ["Zr", 0.9974, 0.0064, 0.6741], ["O", 0.8644, 0.874, 0.5844], ["Zr", 0.7135, 0.501, 0.5984], ["Zr", 0.9062, 0.2548, 0.4395], ["Sc", 0.0872, 0.9337, 0.2053], ["O", 0.8317, 0.3041, 0.251], ["O", 0.9551, 0.854, 0.0831], ["Zr", 0.5278, 0.7285, 0.3593], ["O", 0.2519, 0.4439, 0.6243], ["Sc", 0.308, 0.522, 0.4575], ["Zr", 0.8911, 0.0148, 0.9743], ["O", 0.4161, 0.8874, 0.3933], ["Zr", 0.6518, 0.5902, 0.964], ["Sc", 0.2389, 0.2358, 0.3398], ["Zr", 0.0978, 0.5855, 0.2434], ["Zr", 0.7846, 0.5035, 0.2801], ["O", 0.4843, 0.5656, 0.0529], ["O", 0.8977, 0.1051, 0.5485], ["O", 0.5222, 0.1221, 0.2694], ["Zr", 0.3784, 0.211, 0.9734], ["O", 0.357, 0.1532, 0.5068], ["Zr", 0.3864, 0.9914, 0.2112], ["O", 0.0352, 0.0811, 0.08], ["O", 0.6156, 0.3902, 0.2491], ["O", 0.2184, 0.4346, 0.282], ["O", 0.4974, 0.8193, 0.1589], ["Sc", 0.5994, 0.9051, 0.0013], ["O", 0.4297, 0.1612, 0.7732], ["O", 0.2581, 0.8844, 0.1046], ["O", 0.04, 0.4806, 0.7911], ["O", 0.2971, 0.1815, 0.16], ["O", 0.2404, 0.2947, 0.8444], ["O", 0.6652, 0.5925, 0.4318], ["O", 0.9622, 0.4739, 0.182], ["O", 0.8686, 0.6271, 0.6501], ["O", 0.4008, 0.6025, 0.2862], ["O", 0.7363, 0.9929, 0.1107], ["O", 0.2218, 0.028, 0.3358], ["O", 0.3818, 0.8954, 0.6759]]}, "run_times": ["r²SCAN and HSE06 on the channel's crystal in our DFT code (8 atoms): 44 s on 16 vCPUs (Intel Xeon).", "melt, quench and vibrations of the glass with PET-MAD, 6 runs (87 atoms): 1,671 to 1,768 s each on 4 vCPUs (AMD EPYC).", "r²SCAN relaxation of the glass in our DFT code, 6 runs (87 atoms): 64 to 250 s each on 16 vCPUs (AMD EPYC, Intel Xeon).", "levels of the glass in our DFT code, once with HSE06 and twice with dielectric-dependent PBE0, 6 runs (87 atoms): 143 to 413 s each on 16 vCPUs (AMD EPYC).", "melt and quench of the insulator on the channel with PET-MAD, 10 runs (220 atoms): 572 to 1,287 s each on 16 vCPUs (AMD EPYC, Intel Xeon).", "r²SCAN relaxation of the stack in our DFT code, 10 runs (220 atoms): 162 to 373 s each on 16 vCPUs (AMD EPYC, Intel Xeon)."]}